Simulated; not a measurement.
{"material": "amorphous SiO₂/largely crystalline HfO₂ with an oxide layer of 75% P and 25% Pa", "family": "dipole layers between amorphous silica and largely crystalline hafnia", "design": {"dopant": "P", "codopant": "Pa", "share": 25}, "added_cations_1e14_per_cm2": {"P": 5.44, "Pa": 1.81}, "method": "Learned potentials made this structure. NEP89 quenched the two films, and PET-MAD relaxed them, and then, with every mass set to 25 u, melted the middle of the stack at 5000 K, held it at 3200 K for 4.5 ps, cooled it to 1400 K in 9 ps and then to 100 K, and relaxed it. r²SCAN at 500 eV (PAW, Γ point, dipole correction) then relaxed it for up to 12 steps, towards 0.12 eV/Å. Atoms tagged 0 stayed where the potentials put them, and those tagged 2 moved as one body. The undoped stacks' and crystalline oxides' values were calculated beforehand in the DFT code, with the same PAW files. A threshold shift is the vacuum step of a blank, which is the same stack with a layer of HfO₂, less this stack's. In trials with P alone, no chain of bonds joined the silica to the hafnia in 3 of 16 cells. The shift of such a cell is that of two separate faces with the oxide between them, and not of a bonded gate stack.", "check_against_measurements": "This method missed its check: for six elements, differences between mean shifts were 0.32 V off, where 0.25 was allowed and predicting no change gives 0.44. That supports a large change's direction, and not its size. The other quantities are unchecked. No measured shift was compared for P. No measured shift was compared for Pa.", "limits": "There is no silicon channel, gate metal or fixed charge, and the layer was put at the interface by hand. The potentials have no explicit long-range electrostatics. PET-MAD's energies favour large dipoles more than r²SCAN's do, so it probably exaggerates differences between layers. The slab's free faces can set its gap. The melt's height is fixed by an assumed volume for each oxide, which the added thickness mostly repeats.", "note": "This is one small glass. Its step scatters from glass to glass by 0.6 to 1.2 V, depending on the layer, so only the mean of many is a prediction. A state's shares are as the DFT code divides it among the atoms, and another division would give other shares.", "zero_of_the_shifts": "The blank only adds HfO₂ to HfO₂, which should shift nothing, yet its vacuum step lies 0.26 ± 0.05 V from that of the stack with no layer, for an unknown cause. So the zero of these shifts is unsure by about that much, and those from the blank were mostly more negative than the measured ones.", "threshold_shift_of_all_cells_V": {"mean": -0.594, "standard_error": 0.094, "cells": 126, "mean_from_the_stack_with_no_layer": -0.326}, "r2SCAN": {"vacuum_step_hafnia_less_silica_eV": -0.731, "slab_gap_eV": 3.108, "highest_filled_state_shares": {"Si": 0.0, "O": 0.78, "Hf": 0.01, "P": 0.01, "Pa": 0.21}, "lowest_empty_state_shares": {"Si": 0.0, "O": 0.09, "Hf": 0.0, "P": 0.0, "Pa": 0.91}, "threshold_shift_V": -0.742, "largest_force_left_eV_per_angstrom": 2.114, "dopants": {"P": {"effective_coordination_number": 3.98, "oxygen_bond_angstrom": 1.543, "share_of_its_oxygens_on_Si": 0.12, "share_of_its_oxygens_on_Hf": 0.54}, "Pa": {"effective_coordination_number": 4.32, "oxygen_bond_angstrom": 2.101, "share_of_its_oxygens_on_Si": 0.09, "share_of_its_oxygens_on_Hf": 0.09}}, "Si_O_Si_bridges": 44, "oxygens_on_one_Si": 7, "O_O_bonds": 0}, "structure_from_the_learned_potentials": {"cell_angstrom": [10.5, 10.5, 30.0], "elements": "Si Si O O O O O Si O O Si O O O Si O O O Si O O Si Si O O O O Si O O O O Si O Si O Si O Si O O O O O Si O Si Si Si O O Si Si O O O O O O Si O O O O O Si O Si Si O Si O O O O Hf O Hf Hf Hf O O O O O O Hf Hf Hf O O O Hf Hf Hf O O O O O Hf O O O O Hf Hf O O Hf O Hf O O O Hf Hf O O O Hf Hf O O Hf O Hf Hf O Hf O Hf O O O O O O O O O O O O O P Pa O O O O O O O P P O P O O P P O O O O O O Pa O O O", "tags": "0001110101000000110010010001101100011110110111111000000001011011000101102221221221121121121221121121222211112222121212121211112221221111111122221111111111111111111111111111", "positions_angstrom": [[7.484, 8.54, 6.063], [7.099, 0.85, 6.052], [1.597, 6.34, 5.721], [6.093, 9.069, 11.587], [4.376, 6.934, 11.869], [8.458, 10.438, 11.362], [4.735, 9.194, 8.73], [2.13, 10.404, 10.789], [6.748, 2.186, 5.185], [0.538, 0.208, 10.859], [2.865, 2.581, 6.188], [6.34, 3.605, 7.296], [8.898, 7.745, 6.11], [1.711, 3.65, 5.751], [1.023, 4.974, 6.362], [5.766, 0.5, 6.952], [2.431, 9.06, 14.81], [7.629, 4.838, 12.067], [5.43, 6.338, 5.827], [4.28, 2.982, 5.548], [6.326, 2.755, 11.216], [6.027, 9.98, 8.202], [9.657, 0.68, 7.882], [8.872, 2.923, 10.745], [5.428, 6.012, 7.442], [2.886, 7.628, 7.678], [1.308, 4.886, 7.964], [4.768, 3.148, 11.528], [0.979, 6.407, 10.498], [9.919, 5.189, 6.171], [6.637, 0.248, 9.501], [9.695, 6.224, 12.63], [6.574, 5.019, 8.079], [10.076, 2.051, 8.676], [5.82, 3.424, 5.755], [1.309, 3.151, 10.053], [6.968, 10.127, 10.932], [3.091, 1.337, 14.408], [0.26, 7.114, 11.81], [6.456, 7.503, 5.397], [4.332, 1.786, 12.236], [9.824, 4.724, 9.448], [7.07, 8.876, 7.611], [2.612, 4.133, 15.953], [7.491, 3.816, 10.862], [6.816, 4.657, 9.621], [8.178, 5.877, 13.146], [3.777, 0.582, 13.136], [9.75, 9.815, 10.554], [3.097, 2.569, 7.788], [2.08, 8.963, 5.592], [1.762, 10.338, 6.422], [2.645, 7.499, 6.073], [8.332, 1.097, 7.072], [2.472, 10.2, 7.866], [7.482, 9.965, 5.252], [10.321, 6.966, 8.121], [2.451, 8.973, 10.055], [4.007, 6.961, 5.384], [0.473, 5.807, 9.078], [2.851, 1.075, 9.959], [2.395, 1.121, 5.667], [9.429, 9.984, 8.964], [3.931, 3.406, 10.149], [0.201, 0.15, 6.752], [9.241, 6.435, 7.0], [7.943, 5.784, 7.692], [10.187, 3.182, 9.796], [3.154, 8.936, 8.6], [9.914, 8.305, 11.046], [2.737, 2.594, 9.416], [5.884, 4.93, 5.099], [5.559, 4.18, 22.884], [5.561, 7.68, 22.878], [8.086, 0.686, 23.079], [0.271, 7.573, 20.709], [8.084, 7.685, 23.076], [4.302, 0.68, 24.462], [5.402, 0.816, 20.716], [9.552, 4.182, 24.474], [2.832, 7.677, 23.069], [0.802, 1.285, 16.391], [8.876, 8.023, 20.444], [0.312, 0.693, 22.88], [1.289, 6.914, 15.326], [1.417, 5.95, 21.312], [4.304, 4.178, 24.467], [8.057, 2.272, 19.506], [8.912, 8.839, 16.234], [5.592, 2.432, 24.842], [8.929, 0.296, 20.138], [0.308, 4.18, 22.891], [9.552, 7.683, 24.462], [8.049, 6.208, 19.054], [0.559, 4.234, 20.622], [3.153, 2.426, 24.896], [1.04, 9.439, 21.17], [7.012, 9.351, 17.315], [0.344, 9.435, 24.825], [1.325, 7.624, 18.949], [1.721, 9.431, 23.357], [0.31, 7.679, 22.88], [2.836, 0.683, 23.071], [3.154, 9.428, 24.883], [10.474, 9.038, 14.908], [0.204, 0.763, 20.821], [5.768, 4.277, 20.776], [7.241, 4.155, 19.333], [8.403, 5.938, 24.895], [9.556, 0.684, 24.465], [5.563, 0.69, 22.882], [1.716, 2.43, 23.37], [4.414, 5.663, 20.583], [5.592, 9.431, 24.829], [8.972, 6.993, 15.509], [6.968, 5.933, 23.367], [2.846, 2.173, 19.362], [8.084, 4.183, 23.088], [1.616, 2.373, 21.187], [3.154, 5.933, 24.893], [5.288, 7.411, 20.763], [6.971, 9.435, 23.366], [9.642, 2.72, 20.647], [4.577, 2.806, 20.098], [7.714, 9.3, 19.303], [6.815, 2.376, 21.276], [4.301, 7.678, 24.457], [1.716, 5.927, 23.37], [8.405, 9.434, 24.894], [5.399, 7.978, 13.354], [0.343, 5.935, 24.841], [6.968, 2.434, 23.372], [3.584, 0.48, 20.164], [2.783, 9.246, 17.744], [6.486, 7.539, 19.197], [6.375, 9.436, 21.043], [6.914, 5.993, 21.232], [5.58, 8.316, 15.481], [8.809, 7.808, 17.998], [3.342, 1.8, 17.513], [8.404, 2.433, 24.901], [5.592, 5.932, 24.834], [0.344, 2.43, 24.844], [2.833, 4.179, 23.084], [2.61, 10.346, 12.293], [2.799, 7.957, 18.564], [2.967, 0.305, 16.172], [7.501, 9.858, 15.092], [4.801, 9.954, 13.584], [3.271, 6.766, 17.723], [10.071, 4.842, 16.294], [4.695, 4.478, 12.446], [1.152, 7.907, 12.964], [9.34, 2.141, 17.863], [10.428, 1.087, 17.597], [6.232, 9.597, 15.974], [1.7, 3.976, 18.979], [1.208, 8.202, 14.513], [9.829, 5.625, 19.816], [7.819, 5.428, 17.108], [3.79, 5.782, 12.768], [8.762, 5.532, 15.91], [9.728, 10.216, 17.547], [4.31, 6.343, 14.13], [3.66, 8.177, 19.813], [2.361, 5.438, 12.646], [0.89, 1.065, 18.869], [7.209, 7.132, 13.292], [1.688, 5.348, 16.91], [8.218, 4.952, 14.565], [5.249, 0.227, 16.21], [6.665, 0.783, 19.148]]}, "structure_after_r2SCAN": {"cell_angstrom": [10.5, 10.5, 30.0], "elements": "Si Si O O O O O Si O O Si O O O Si O O O Si O O Si Si O O O O Si O O O O Si O Si O Si O Si O O O O O Si O Si Si Si O O Si Si O O O O O O Si O O O O O Si O Si Si O Si O O O O Hf O Hf Hf Hf O O O O O O Hf Hf Hf O O O Hf Hf Hf O O O O O Hf O O O O Hf Hf O O Hf O Hf O O O Hf Hf O O O Hf Hf O O Hf O Hf Hf O Hf O Hf O O O O O O O O O O O O O P Pa O O O O O O O P P O P O O P P O O O O O O Pa O O O", "tags": "0001110101000000110010010001101100011110110111111000000001011011000101102221221221121121121221121121222211112222121212121211112221221111111122221111111111111111111111111111", "positions_angstrom": [[7.484, 8.54, 6.063], [7.099, 0.85, 6.052], [1.597, 6.34, 5.721], [6.485, 8.187, 11.238], [4.265, 6.652, 12.148], [8.376, 10.199, 11.405], [4.735, 9.194, 8.73], [2.097, 10.392, 10.779], [6.748, 2.186, 5.185], [0.512, 0.184, 11.003], [2.865, 2.581, 6.188], [6.34, 3.605, 7.296], [8.898, 7.745, 6.11], [1.711, 3.65, 5.751], [1.023, 4.974, 6.362], [5.766, 0.5, 6.952], [2.931, 9.071, 14.436], [7.739, 4.824, 12.071], [5.43, 6.338, 5.827], [4.28, 2.982, 5.548], [6.423, 2.769, 11.13], [6.027, 9.98, 8.202], [9.657, 0.68, 7.882], [8.944, 2.925, 10.756], [5.428, 6.012, 7.442], [2.886, 7.628, 7.678], [1.308, 4.886, 7.964], [4.874, 3.067, 11.409], [1.156, 6.337, 10.474], [9.919, 5.189, 6.171], [6.586, 0.047, 9.639], [9.915, 6.17, 12.54], [6.574, 5.019, 8.079], [10.076, 2.051, 8.676], [5.82, 3.424, 5.755], [1.326, 3.204, 10.043], [6.948, 9.664, 10.943], [3.716, 1.099, 14.234], [0.392, 7.129, 11.708], [6.456, 7.503, 5.397], [4.434, 1.647, 11.916], [9.84, 4.751, 9.459], [7.07, 8.876, 7.611], [3.7, 3.664, 15.571], [7.577, 3.834, 10.844], [6.872, 4.68, 9.619], [8.467, 5.751, 13.155], [4.128, 0.398, 12.845], [9.738, 9.799, 10.589], [3.097, 2.569, 7.788], [2.08, 8.963, 5.592], [1.762, 10.338, 6.422], [2.645, 7.499, 6.073], [8.332, 1.097, 7.072], [2.472, 10.2, 7.866], [7.482, 9.965, 5.252], [10.321, 6.966, 8.121], [2.404, 8.964, 10.028], [4.007, 6.961, 5.384], [0.502, 5.809, 9.063], [2.743, 1.083, 9.92], [2.395, 1.121, 5.667], [9.457, 10.022, 9.004], [3.95, 3.414, 10.119], [0.201, 0.15, 6.752], [9.241, 6.435, 7.0], [7.943, 5.784, 7.692], [10.212, 3.197, 9.78], [3.154, 8.936, 8.6], [10.014, 8.257, 10.943], [2.729, 2.61, 9.401], [5.884, 4.93, 5.099], [5.882, 4.14, 22.697], [5.884, 7.64, 22.69], [8.41, 0.646, 22.891], [0.63, 7.515, 20.538], [8.407, 7.645, 22.888], [4.625, 0.64, 24.274], [5.79, 0.767, 20.528], [9.875, 4.142, 24.286], [3.155, 7.637, 22.881], [1.304, 1.294, 16.227], [9.211, 7.951, 20.228], [0.635, 0.653, 22.693], [1.789, 7.024, 15.144], [1.809, 5.913, 21.106], [4.627, 4.138, 24.28], [8.454, 2.231, 19.289], [9.318, 8.751, 16.056], [5.915, 2.392, 24.654], [9.315, 0.227, 19.9], [0.631, 4.14, 22.703], [9.876, 7.643, 24.275], [8.47, 6.167, 18.929], [1.007, 4.19, 20.335], [3.476, 2.386, 24.709], [1.398, 9.399, 21.039], [7.336, 9.287, 17.06], [0.667, 9.395, 24.637], [1.606, 7.825, 18.795], [2.044, 9.391, 23.17], [0.633, 7.639, 22.692], [3.159, 0.643, 22.884], [3.477, 9.388, 24.695], [10.946, 9.094, 14.758], [0.564, 0.701, 20.635], [6.154, 4.224, 20.582], [7.636, 4.121, 19.145], [8.726, 5.898, 24.708], [9.879, 0.644, 24.278], [5.886, 0.65, 22.695], [2.04, 2.39, 23.183], [4.793, 5.596, 20.384], [5.915, 9.391, 24.642], [9.619, 6.886, 15.367], [7.292, 5.893, 23.179], [3.216, 2.125, 19.236], [8.407, 4.143, 22.9], [1.997, 2.308, 21.007], [3.477, 5.893, 24.706], [5.629, 7.358, 20.542], [7.294, 9.395, 23.178], [10.049, 2.668, 20.398], [4.964, 2.743, 19.912], [8.045, 9.247, 19.11], [7.216, 2.331, 21.072], [4.624, 7.638, 24.269], [2.039, 5.887, 23.182], [8.728, 9.394, 24.706], [5.713, 7.749, 13.238], [0.666, 5.895, 24.654], [7.291, 2.394, 23.185], [3.963, 0.4, 20.051], [3.24, 9.015, 17.35], [6.84, 7.473, 18.988], [6.735, 9.384, 20.852], [7.276, 5.96, 21.043], [5.776, 8.408, 15.213], [9.138, 7.814, 17.804], [3.843, 1.627, 17.427], [8.728, 2.393, 24.713], [5.915, 5.892, 24.646], [0.667, 2.39, 24.656], [3.156, 4.139, 22.897], [2.79, 10.286, 12.203], [3.054, 7.818, 18.305], [3.43, 0.269, 16.057], [7.902, 9.67, 14.821], [5.39, 9.85, 12.791], [3.298, 6.522, 17.528], [10.877, 4.741, 15.898], [4.785, 4.226, 12.539], [1.427, 7.848, 12.772], [9.776, 2.1, 17.654], [10.858, 1.05, 17.389], [6.622, 9.592, 15.718], [2.127, 3.822, 18.776], [1.647, 8.281, 14.281], [10.204, 5.608, 19.71], [8.689, 5.236, 17.032], [3.994, 5.468, 13.139], [9.498, 5.403, 15.757], [10.14, 10.205, 17.21], [4.731, 6.008, 14.412], [4.022, 8.013, 19.471], [2.556, 5.08, 13.532], [1.296, 0.931, 18.671], [7.489, 6.98, 13.451], [2.632, 5.162, 15.827], [8.738, 4.822, 14.508], [5.713, 0.296, 15.824], [7.045, 0.731, 18.938]]}, "run_times": ["melt and quench of 2 cells with the learned potential PET-MAD, 64 runs (172 atoms): 2,131 to 17,304 s each on 4 vCPUs (AMD EPYC, Intel Xeon).", "r²SCAN relaxation, 128 runs (172 atoms): 285 to 2,963 s each on 16 vCPUs (AMD EPYC, Intel Xeon).", "HSE06 single point, 4 runs (172 atoms): 396 to 627 s each on 16 vCPUs (AMD EPYC)."]}